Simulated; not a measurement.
{"formula": "Ba2SmSbO6", "space_group": "Fm-3m", "property": "elastic stiffness", "method": {"name": "r²SCAN, from the stresses under strains of about 1% with the atoms relaxed, at 0 K", "program": "our DFT code", "known_error": "In our tests of r²SCAN on semiconductors and insulators without moments, the bulk modulus was typically 6% from the measured one (167 crystals), and the shear modulus 4%, mostly too high (57)."}, "notes": ["The constants are the independent ones, in Voigt's notation.", "The first three moduli are a polycrystal's, as Hill's means of Reuss's and Voigt's bounds, and they give the sound speeds and the Debye temperature. The hydrostatic bulk modulus is a single crystal's, in the limit of zero pressure. The minimum conductivity is Cahill's estimate of what vibrations alone would carry in the same solid fully disordered, at high temperature, and isn't the crystal's.", "An elastically stable crystal can still have unstable vibrations.", "With 4f held in the core, any softening from those electrons' order or their response to a strain is left out. In our tests on 19 such crystals of trivalent lanthanides, eight of them elements, the bulk modulus was typically 4% from the measured one.", "The values leave out spin–orbit coupling.", "The remaining notes are on the crystal's structure and ground state.", "Sm is calculated as trivalent, with its 4f electrons held in the core, so their moment and levels are left out. Its PAW file is pslibrary's, regenerated with an added f projector that was set by agreement with VASP.", "Sm's empty 4f level may really lie below the conduction band, and narrow the gap.", "The gap in r²SCAN is usually too narrow, unless a real 4f level lies inside it.", "The ground state's values with spin–orbit coupling are our DFT code's without it, plus the changes that VASP finds in r²SCAN, since our DFT code can't add it with our PAW files that hold 4f electrons in the core."], "structure": {"cell": {"a": 8.537}, "sites": [["Ba", "8c", 0.25, 0.25, 0.25], ["Sm", "4a", 0, 0, 0], ["Sb", "4b", 0.5, 0.5, 0.5], ["O", "24e", 0.267, 0, 0]], "relaxed_in": "r²SCAN", "starting_structure": "a measured one from the Crystallography Open Database"}, "values": {"bulk_modulus_GPa": 141, "shear_modulus_GPa": 77.3, "young_modulus_GPa": 196, "poisson_ratio": 0.27, "elastically_stable": true, "elastic_constants_GPa": {"C11": 283, "C12": 69.7, "C44": 62.1}, "density_g_per_cm3": 6.86, "hydrostatic_bulk_modulus_GPa": 141, "bulk_modulus_bounds_GPa": [141, 141], "shear_modulus_bounds_GPa": [74.7, 80.0], "universal_anisotropy_index": 0.36, "bulk_over_shear_modulus": 1.82, "young_moduli_along_x_y_z_GPa": [256, 256, 256], "linear_compressibilities_along_x_y_z_per_TPa": [2.37, 2.37, 2.37], "longitudinal_sound_speed_km_per_s": 5.96, "transverse_sound_speed_km_per_s": 3.36, "mean_sound_speed_km_per_s": 3.73, "debye_temperature_K": 445, "minimum_lattice_thermal_conductivity_W_per_m_K": 1.1}, "measured": ["Measured: density 6.901 g/cm³."], "ground_state": {"method": "r²SCAN", "program": "our DFT code", "energy_above_hull_meV_per_atom": 0, "magnetic_order_without_4f_moments": "none"}, "run_times": {"this_property": ["Our DFT code, r²SCAN relaxation in a fixed cell for the elastic constants, 2 runs (10 atoms, 5×5×5 k-mesh, 4 steps): 13 to 35 s each on 4 vCPUs."]}}